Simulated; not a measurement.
{"formula": "PtC4N2H16Cl6", "space_group": "Immm", "property": "effective masses", "method": {"name": "r²SCAN+rVV10 without spin–orbit coupling or phonons, as the bare bands' conductivity masses, averaged over each edge's carriers at 300 K", "program": "The DFT code and BoltzTraP2 26.3.1"}, "notes": ["A carrier's mass is the harmonic mean over directions.", "The distance to the next band is the least at one k-point, among the states within 0.1 eV of the edge.", "Spin–orbit coupling on its heavy atoms can change the masses markedly.", "Values are capped at 50 mₑ. A heavier mass is only rough, and the interpolation's noise can make it far too light.", "Coordinates of k are in the reciprocal axes of the conventional cell.", "The remaining notes are on the crystal's structure and ground state.", "In a crystal of molecules, the gap in r²SCAN+rVV10 was typically 35 to 45% narrower than by G₀W₀ in our tests.", "With spin–orbit coupling a gap in r²SCAN+rVV10 is usually too narrow, so it needn't be nearer the real one than the gap without."], "caution": "Some of these results are doubtful; see the notes after them.", "values": {"electron_mass_mₑ": 2.2, "electron_masses_by_direction_mₑ": {"along a": 0.83, "along b": 9.5, "along c": 12}, "electron_density_of_states_mass_mₑ": 4.8, "effective_density_of_conduction_states_at_300_K_per_cm3": 2.7e+20, "conduction_bottom_at": "zone-boundary point k = (0.5, 0.5, 0)", "distance_to_the_next_conduction_band_eV": 0.15, "hole_mass_mₑ": 5.9, "hole_masses_by_direction_mₑ": {"along a": 2.0, "along b": "over 50", "along c": "over 50"}, "hole_density_of_states_mass_mₑ": 11, "effective_density_of_valence_states_at_300_K_per_cm3": 9.6e+20, "valence_top_at": "zone-boundary point k = (0.5, 0, 0.5)", "distance_to_the_next_valence_band_eV": 0.03}, "structure": {"cell": {"a": 6.924, "b": 9.946, "c": 11.095}, "sites": [["N", "4i", 0, 0, 0.2072], ["H", "8l", 0, 0.2111, 0.2209], ["H", "8m", 0.1179, 0, 0.1511], ["H", "16o", 0.1289, 0.1255, 0.3364], ["Pt", "2b", 0, 0.5, 0.5], ["C", "8l", 0, 0.1245, 0.2806], ["Cl", "4j", 0.5, 0, 0.2109], ["Cl", "8n", 0.2597, 0.1644, 0]], "relaxed_in": "r²SCAN+rVV10", "starting_structure": "a calculated one from the Materials Project"}, "ground_state": {"method": "r²SCAN+rVV10", "program": "dft", "energy_above_hull_meV_per_atom": 74, "magnetic_order": "none"}, "notes_on_the_results": {"notes": ["The valence band comes within 0.02 eV of its top at the zone-boundary point k = (0.5, 0.5, 0) too.", "Holes, whose edge lies at the zone-boundary point k = (0.5, 0, 0.5): 2.04 mₑ along a, 79 along b and 110 along c, with a harmonic mean of 5.86. Their band comes within 0.02 eV of that edge at the zone-boundary point k = (0.5, 0.5, 0), where the gap counts as direct. Their density-of-states mass, with all bands and valleys, is 11.4 mₑ. At the edge's own wavevector, the next band lies 0.11 eV lower. Among the states within 0.1 eV of the edge, that vertical distance falls to about 0.03 eV."], "on_the_method": {"known_error": "We have no test on crystals of molecules or on bands as narrow as its holes', whose masses depend strongly on the functional, and whose real carriers often hop as small polarons."}}, "run_times": {"this_property": ["r²SCAN+rVV10 single point with band energies, 5 runs (29 atoms, 24 k-points): from 6 s (bands at 33 k-points) to 27 s (bands at 320 k-points) on 16 vCPUs (AMD EPYC), summing to 84 s.", "BoltzTraP2, band interpolation and Boltzmann transport (29 atoms, 8 bands, 447 irreducible k-points): 6 s on 4 vCPUs (AMD EPYC).", "Together these used 23 vCPU-minutes."]}}